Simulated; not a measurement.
{"formula": "Co2Ta9S6", "space_group": "P-62m", "property": "surface energy and work function", "of": {"face": "(1 0 -1 0)", "terminations": ["Ta, with Ta at 0.56 Å and S at 0.65 Å beneath it as cut", "TaS2, with Ta at 1.77 Å beneath it as cut"]}, "method": {"name": "r²SCAN on a slab", "program": "dft", "known_error": "In our r²SCAN tests on four faces of Fe and Ni, work functions were 0.25 to 1.0 eV too low, and Fe's mean surface energy matched measurement; other magnets' are untested."}, "notes": ["The slab was started in the crystal's magnetic order, and no other was tried at the face.", "The surface stress is rough: in our test on one face of a metal, it went from 0.8 to 1.9 N/m with the mesh and the thickness.", "The moments are sizes, for each element's outermost atoms, however deep those lie. Each is within a sphere whose radius is about 0.4 of its atom's shortest bond, so a change in that bond at the face changes the value by that alone.", "The cut breaks 14.6 Ta–Ta (3.06 to 3.54 Å), 8.8 Ta–S (2.40 to 2.53 Å) and 2.9 Co–Ta (2.99 Å) bonds per nm², for the two new faces together.", "The slab's two sides differ, so its energy and stress are their means, and any pair of numbers is in the order of the terminations.", "The slab is bare and stoichiometric. A learned potential (PET-OMat) chose its cut and starting positions, from which r²SCAN relaxed it, with its middle held. A reconstruction may have been missed, and no other thickness was tried.", "The values leave out spin–orbit coupling.", "The remaining notes are on the crystal's structure and ground state.", "A measured crystal that otherwise matches it is reported with a distortion to a lower symmetry, which the calculated one lacks.", "r²SCAN can give a metal moments that are too large, or that the real one lacks, and can choose the wrong order."], "caution": "The crystal's structure or ground state is in some doubt; see the notes after the results.", "values": {"mean_surface_energy_J_per_m2": 1.18, "work_function_eV": [3.37, 4.7], "mean_tensile_surface_stress_averaged_over_directions_N_per_m": -0.4, "outer_atoms_move_out_from_slab_middle_A": [{"Ta": -0.23}, {"S": {"least": 0.11, "greatest": 0.23}, "Ta": -0.31}], "moment_within_spheres_of_topmost_atoms_μB": [{"Co": 0.0}, {"Co": 1.12}], "their_moment_within_spheres_in_the_crystal_μB": [{"Co": 0.96}, {"Co": 0.96}]}, "structure": {"cell": {"a": 10.224, "c": 3.346}, "sites": [["Co", "2c", "1/3", "2/3", 0], ["Ta", "3f", 0.4556, 0, 0], ["Ta", "6k", 0.2002, 0.737, 0.5], ["S", "3f", 0.7037, 0, 0], ["S", "3g", 0.2728, 0, 0.5]], "relaxed_in": "r²SCAN", "starting_structure": "a calculated one from the Materials Project", "slab": {"atoms": 68, "thickness_A": 17.7, "surface_cell": {"a": 6.69, "b": 10.76, "gamma": 71.9}}}, "ground_state": {"method": "r²SCAN", "program": "dft", "energy_above_hull_meV_per_atom": 0, "magnetic_order": "antiferromagnetic"}, "notes_on_the_results": {"notes": ["The remaining notes are on the crystal's structure and ground state.", "In its magnetic order, a distortion shifts atoms by up to 0.01 Å, which is averaged out in the structure that is given."]}, "run_times": {"this_property": ["The learned potential PET-OMat, first guess at the structure, which DFT may not use (34 atoms): 16 s on 4 vCPUs (AMD EPYC).", "The learned potential PET-OMat, screening and relaxations of candidate slabs, 4 runs: from 9 s (at most 96 atoms) to 2.3 min (at most 96 atoms, 3 faces) on 16 vCPUs, summing to 5.4 min.", "r²SCAN relaxation in a fixed cell, 3 runs (68 atoms, spin-polarised, cell with vacuum): from 10 min (16 k-points, 7 steps) to 15 min (16 k-points, 10 steps) on 16 vCPUs (AMD EPYC), summing to 37 min.", "r²SCAN relaxation in a fixed cell (102 atoms, 18 k-points, spin-polarised, cell with vacuum, 6 steps): 6.3 min on 32 vCPUs (AMD EPYC).", "r²SCAN single point, 6 runs (spin-polarised): from 4.8 min (68 atoms, 81 k-points, cell with vacuum) to 7.0 min (68 atoms, 36 k-points, cell with vacuum) on 32 vCPUs (AMD EPYC), summing to 36 min.", "r²SCAN single point (34 atoms, 396 k-points, spin-polarised): 5.5 min on 16 vCPUs (AMD EPYC).", "Together these used 35 vCPU-hours.", "These runs were for 4 cuts of its faces together."]}}